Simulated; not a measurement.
{"material": "amorphous SiO₂/largely crystalline HfO₂ with an oxide layer of 75% Ta and 25% Ba", "family": "dipole layers between amorphous silica and largely crystalline hafnia", "design": {"dopant": "Ta", "codopant": "Ba", "share": 25}, "added_cations_1e14_per_cm2": {"Ba": 1.81, "Ta": 5.44}, "method": "Learned potentials made this structure. NEP89 quenched the two films, and PET-MAD relaxed them, and then, with every mass set to 25 u, melted the middle of the stack at 5000 K, held it at 3200 K for 4.5 ps, cooled it to 1400 K in 9 ps and then to 100 K, and relaxed it. r²SCAN at 500 eV (PAW, Γ point, dipole correction) then relaxed it for up to 12 steps, towards 0.12 eV/Å. Atoms tagged 0 stayed where the potentials put them, and those tagged 2 moved as one body. The undoped stacks' and crystalline oxides' values were calculated beforehand in the DFT code, with the same PAW files. A threshold shift is the vacuum step of a blank, which is the same stack with a layer of HfO₂, less this stack's.", "check_against_measurements": "This method missed its check: for six elements, differences between mean shifts were 0.32 V off, where 0.25 was allowed and predicting no change gives 0.44. That supports a large change's direction, and not its size. The other quantities are unchecked. No measured shift was compared for Ba.", "limits": "There is no silicon channel, gate metal or fixed charge, and the layer was put at the interface by hand. The potentials have no explicit long-range electrostatics. PET-MAD's energies favour large dipoles more than r²SCAN's do, so it probably exaggerates differences between layers. The slab's free faces can set its gap. The melt's height is fixed by an assumed volume for each oxide, which the added thickness mostly repeats.", "note": "This is one small glass. Its step scatters from glass to glass by 0.6 to 1.2 V, depending on the layer, so only the mean of many is a prediction. A state's shares are as the DFT code divides it among the atoms, and another division would give other shares.", "zero_of_the_shifts": "The blank only adds HfO₂ to HfO₂, which should shift nothing, yet its vacuum step lies 0.26 ± 0.05 V from that of the stack with no layer, for an unknown cause. So the zero of these shifts is unsure by about that much, and those from the blank were mostly more negative than the measured ones.", "threshold_shift_of_all_cells_V": {"mean": -0.51, "standard_error": 0.082, "cells": 127, "mean_from_the_stack_with_no_layer": -0.246}, "r2SCAN": {"vacuum_step_hafnia_less_silica_eV": 0.378, "slab_gap_eV": 2.932, "highest_filled_state_shares": {"O": 0.95, "Si": 0.0, "Hf": 0.05, "Ta": 0.0, "Ba": 0.0}, "lowest_empty_state_shares": {"O": 0.45, "Si": 0.05, "Hf": 0.0, "Ta": 0.49, "Ba": 0.01}, "threshold_shift_V": -2.058, "largest_force_left_eV_per_angstrom": 0.829, "dopants": {"Ba": {"effective_coordination_number": 4.15, "oxygen_bond_angstrom": 2.617, "share_of_its_oxygens_on_Si": 0.11, "share_of_its_oxygens_on_Hf": 0.33}, "Ta": {"effective_coordination_number": 4.64, "oxygen_bond_angstrom": 1.915, "share_of_its_oxygens_on_Si": 0.4, "share_of_its_oxygens_on_Hf": 0.36}}, "Si_O_Si_bridges": 42, "oxygens_on_one_Si": 12, "O_O_bonds": 0}, "structure_from_the_learned_potentials": {"cell_angstrom": [10.5, 10.5, 30.0], "elements": "O O Si O O Si O Si Si O O O Si O O O O O O O O O O Si O O O O O Si Si O Si Si O O O O Si O O O O Si Si O Si Si Si O O Si Si O Si O O O Si O O O Si O Si O O Si O O O Si O O Hf O O O Hf O Hf O O O O O O Hf O O Hf O O O O O Hf O Hf O Hf O Hf O Hf Hf O Hf Hf Hf O Hf O O Hf O O Hf O Hf O Hf O O O O O O O O Hf Hf O Hf O O O O Hf O Hf O O O O Ta O Ta O O O O O Ba O O O O O O Ta Ta O O Ba O Ta Ta O", "tags": "1011100100000111101111000110011001011110001000101000001011010010000110101212212112111221121111211222112222122221212121221122122111121112222112121111111111111111111111111", "positions_angstrom": [[6.584, 7.183, 11.122], [4.267, 9.809, 8.856], [2.131, 2.54, 10.355], [5.698, 5.95, 19.156], [0.499, 2.38, 10.448], [1.011, 0.326, 6.809], [6.202, 9.382, 6.936], [7.46, 0.173, 12.15], [4.406, 6.244, 7.278], [1.91, 1.123, 5.707], [3.037, 5.492, 7.668], [6.726, 3.792, 5.248], [10.164, 8.204, 6.696], [1.094, 6.735, 10.235], [8.534, 0.577, 13.288], [1.03, 0.338, 13.267], [8.803, 3.778, 11.212], [7.624, 4.59, 7.666], [2.298, 10.057, 10.878], [6.105, 10.194, 12.841], [3.291, 5.883, 11.385], [3.091, 1.517, 9.58], [8.337, 10.475, 7.926], [10.288, 6.881, 9.238], [7.386, 8.302, 8.975], [2.223, 3.929, 9.493], [8.04, 9.438, 11.262], [5.408, 3.419, 7.53], [9.9, 5.67, 8.232], [2.338, 0.488, 12.286], [4.812, 9.541, 13.557], [10.489, 1.35, 7.514], [3.357, 1.663, 6.234], [1.666, 6.022, 11.597], [8.288, 2.269, 6.594], [0.783, 4.669, 11.732], [0.75, 5.059, 15.058], [7.0, 8.147, 16.893], [7.804, 8.039, 10.477], [9.252, 4.658, 5.744], [2.946, 2.609, 7.515], [0.332, 9.541, 6.083], [3.57, 10.484, 13.179], [2.288, 4.052, 7.843], [7.985, 3.82, 6.276], [8.599, 2.178, 9.23], [7.755, 2.791, 10.444], [4.647, 9.438, 7.315], [2.849, 10.453, 9.358], [0.233, 6.815, 6.061], [1.908, 10.267, 8.033], [6.268, 4.406, 8.519], [8.918, 1.454, 7.833], [4.84, 5.424, 5.912], [0.425, 3.734, 16.042], [10.433, 8.205, 8.31], [1.515, 6.68, 13.118], [6.521, 3.758, 9.971], [7.622, 9.087, 7.59], [9.125, 7.103, 10.397], [4.16, 0.255, 6.462], [5.475, 5.844, 8.486], [10.347, 3.363, 11.575], [4.175, 7.852, 7.068], [10.364, 5.351, 6.699], [8.543, 8.26, 6.537], [1.026, 4.237, 6.842], [1.831, 6.258, 14.708], [3.395, 5.801, 14.864], [4.233, 2.712, 5.318], [7.194, 1.547, 11.311], [5.255, 3.833, 5.933], [4.305, 0.547, 17.104], [6.724, 0.717, 24.692], [7.058, 2.467, 20.638], [6.727, 4.216, 24.702], [1.473, 0.715, 24.692], [8.198, 0.729, 20.859], [2.768, 9.457, 24.323], [0.469, 9.427, 19.047], [7.043, 5.988, 20.639], [9.494, 2.464, 22.933], [5.743, 0.74, 21.111], [1.647, 10.319, 16.607], [1.783, 2.848, 16.16], [9.166, 7.716, 24.744], [6.772, 5.963, 22.74], [4.451, 4.194, 19.432], [5.638, 4.234, 21.136], [6.769, 9.466, 22.735], [1.83, 5.873, 20.62], [0.356, 0.7, 21.098], [3.189, 5.864, 19.101], [5.585, 7.755, 21.063], [6.773, 2.473, 22.738], [7.057, 0.092, 16.516], [9.64, 4.429, 19.304], [1.521, 5.961, 22.74], [2.771, 2.46, 24.326], [6.725, 7.718, 24.693], [6.867, 9.602, 20.582], [9.642, 0.118, 15.711], [8.02, 9.463, 24.318], [4.241, 9.459, 22.933], [0.107, 0.714, 23.218], [8.021, 2.462, 24.322], [6.464, 5.461, 15.641], [8.021, 5.963, 24.325], [2.77, 5.958, 24.327], [0.106, 7.713, 23.219], [3.914, 7.71, 24.75], [2.521, 1.546, 17.452], [3.919, 4.209, 24.752], [8.736, 2.462, 19.001], [5.355, 7.711, 23.222], [0.308, 7.805, 21.105], [4.243, 5.961, 22.939], [9.654, 0.686, 19.466], [1.473, 7.71, 24.695], [0.11, 4.214, 23.222], [2.946, 4.111, 20.905], [1.832, 9.391, 20.659], [9.165, 0.711, 24.743], [9.492, 9.465, 22.927], [8.436, 6.048, 19.048], [3.913, 0.705, 24.745], [1.523, 2.47, 22.739], [8.161, 4.248, 20.79], [0.93, 1.684, 18.786], [2.891, 0.533, 20.664], [4.378, 7.534, 19.38], [5.36, 4.213, 23.226], [2.737, 8.673, 18.552], [1.948, 2.281, 20.586], [3.236, 2.62, 18.935], [4.246, 2.463, 22.939], [1.519, 9.461, 22.736], [9.169, 4.212, 24.746], [5.355, 0.711, 23.22], [8.071, 7.813, 20.838], [9.534, 7.76, 19.461], [1.476, 4.213, 24.7], [5.556, 9.279, 18.922], [9.493, 5.963, 22.936], [9.794, 2.741, 15.354], [10.058, 1.157, 14.2], [5.792, 5.347, 13.001], [1.36, 8.682, 17.284], [8.542, 8.248, 14.639], [0.419, 4.092, 20.867], [8.428, 9.582, 18.965], [4.572, 7.514, 17.131], [1.664, 7.495, 15.767], [8.363, 5.87, 13.994], [5.992, 2.836, 19.016], [9.927, 8.118, 17.216], [10.183, 4.238, 17.354], [4.981, 9.285, 15.103], [4.555, 8.052, 12.898], [2.926, 7.686, 20.884], [4.785, 5.85, 16.235], [5.513, 9.562, 16.972], [0.445, 6.158, 19.187], [2.538, 2.09, 11.902], [7.042, 2.794, 16.847], [10.248, 2.665, 12.978], [5.012, 6.521, 11.964], [8.48, 9.05, 16.26], [4.518, 4.35, 17.217]]}, "structure_after_r2SCAN": {"cell_angstrom": [10.5, 10.5, 30.0], "elements": "O O Si O O Si O Si Si O O O Si O O O O O O O O O O Si O O O O O Si Si O Si Si O O O O Si O O O O Si Si O Si Si Si O O Si Si O Si O O O Si O O O Si O Si O O Si O O O Si O O Hf O O O Hf O Hf O O O O O O Hf O O Hf O O O O O Hf O Hf O Hf O Hf O Hf Hf O Hf Hf Hf O Hf O O Hf O O Hf O Hf O Hf O O O O O O O O Hf Hf O Hf O O O O Hf O Hf O O O O Ta O Ta O O O O O Ba O O O O O O Ta Ta O O Ba O Ta Ta O", "tags": "1011100100000111101111000110011001011110001000101000001011010010000110101212212112111221121111211222112222122221212121221122122111121112222112121111111111111111111111111", "positions_angstrom": [[6.625, 6.938, 10.993], [4.267, 9.809, 8.856], [2.069, 2.483, 10.33], [5.407, 5.508, 18.494], [0.441, 2.313, 10.364], [1.011, 0.326, 6.809], [6.202, 9.382, 6.936], [7.358, 0.109, 12.117], [4.406, 6.244, 7.278], [1.91, 1.123, 5.707], [3.037, 5.492, 7.668], [6.726, 3.792, 5.248], [10.164, 8.204, 6.696], [1.13, 6.708, 10.158], [8.456, 0.637, 13.159], [0.862, 0.174, 13.199], [8.71, 3.549, 11.361], [7.624, 4.59, 7.666], [2.186, 10.033, 10.818], [5.985, 10.211, 12.833], [3.291, 5.685, 11.178], [3.096, 1.502, 9.572], [8.337, 10.475, 7.926], [10.288, 6.881, 9.238], [7.386, 8.302, 8.975], [2.194, 3.882, 9.472], [7.91, 9.318, 11.301], [5.408, 3.419, 7.53], [9.9, 5.67, 8.232], [2.163, 0.421, 12.259], [4.647, 9.424, 13.285], [10.489, 1.35, 7.514], [3.357, 1.663, 6.234], [1.682, 5.866, 11.455], [8.288, 2.269, 6.594], [0.669, 4.607, 11.539], [0.681, 4.761, 14.8], [6.765, 7.727, 16.317], [7.775, 7.943, 10.471], [9.252, 4.658, 5.744], [2.946, 2.609, 7.515], [0.332, 9.541, 6.083], [3.429, 10.44, 13.12], [2.288, 4.052, 7.843], [7.985, 3.82, 6.276], [8.599, 2.178, 9.23], [7.688, 2.686, 10.45], [4.647, 9.438, 7.315], [2.838, 10.44, 9.363], [0.233, 6.815, 6.061], [1.908, 10.267, 8.033], [6.268, 4.406, 8.519], [8.918, 1.454, 7.833], [4.84, 5.424, 5.912], [0.165, 3.463, 15.667], [10.433, 8.205, 8.31], [1.625, 6.458, 12.985], [6.517, 3.74, 9.961], [7.622, 9.087, 7.59], [9.148, 7.093, 10.381], [4.16, 0.255, 6.462], [5.475, 5.844, 8.486], [10.311, 3.245, 11.569], [4.175, 7.852, 7.068], [10.364, 5.351, 6.699], [8.543, 8.26, 6.537], [1.026, 4.237, 6.842], [1.816, 5.917, 14.534], [3.325, 5.415, 14.816], [4.233, 2.712, 5.318], [7.022, 1.392, 11.143], [5.255, 3.833, 5.933], [3.926, 0.069, 16.691], [6.433, 0.316, 24.27], [6.828, 2.061, 20.234], [6.436, 3.815, 24.28], [1.182, 0.314, 24.27], [7.927, 0.294, 20.368], [2.477, 9.056, 23.901], [0.182, 9.045, 18.664], [6.717, 5.58, 20.16], [9.203, 2.063, 22.511], [5.469, 0.346, 20.693], [1.31, 9.961, 16.186], [1.215, 2.192, 15.511], [8.874, 7.315, 24.322], [6.481, 5.562, 22.318], [4.149, 3.685, 19.02], [5.345, 3.913, 20.68], [6.478, 9.065, 22.313], [1.579, 5.432, 20.23], [0.053, 0.342, 20.65], [2.938, 5.437, 18.668], [5.291, 7.248, 20.617], [6.482, 2.072, 22.316], [6.639, -0.286, 16.222], [9.388, 4.042, 18.96], [1.23, 5.56, 22.318], [2.48, 2.059, 23.904], [6.434, 7.317, 24.271], [6.578, 9.227, 20.187], [9.276, 0.145, 15.708], [7.729, 9.062, 23.896], [3.95, 9.058, 22.511], [-0.184, 0.313, 22.796], [7.73, 2.061, 23.9], [6.295, 4.854, 15.66], [7.73, 5.562, 23.903], [2.478, 5.557, 23.906], [-0.185, 7.312, 22.797], [3.623, 7.309, 24.328], [2.218, 1.168, 17.001], [3.628, 3.808, 24.33], [8.501, 2.12, 18.607], [5.064, 7.31, 22.8], [-0.016, 7.472, 20.7], [3.952, 5.56, 22.517], [9.394, 0.311, 18.97], [1.182, 7.309, 24.273], [-0.181, 3.813, 22.801], [2.655, 3.661, 20.467], [1.531, 8.971, 20.278], [8.874, 0.31, 24.321], [9.201, 9.064, 22.505], [8.157, 5.634, 18.6], [3.622, 0.304, 24.324], [1.232, 2.069, 22.317], [7.87, 3.878, 20.401], [0.692, 1.236, 18.333], [2.613, 0.108, 20.354], [4.052, 7.142, 18.992], [5.069, 3.812, 22.804], [2.476, 8.356, 18.228], [1.667, 1.812, 20.2], [2.98, 2.088, 18.555], [3.955, 2.062, 22.517], [1.228, 9.06, 22.314], [8.878, 3.811, 24.324], [5.064, 0.31, 22.798], [7.758, 7.432, 20.347], [9.263, 7.353, 19.044], [1.185, 3.812, 24.278], [5.316, 8.858, 18.548], [9.202, 5.562, 22.514], [9.26, 2.833, 15.027], [9.956, 1.098, 14.216], [5.549, 5.569, 13.129], [1.091, 8.342, 16.949], [8.513, 8.282, 14.415], [0.135, 3.718, 20.501], [8.176, 9.222, 18.383], [4.275, 7.212, 16.82], [1.54, 7.158, 15.529], [8.07, 5.85, 14.267], [5.74, 2.397, 18.643], [9.692, 7.74, 16.818], [10.375, 3.808, 17.177], [4.722, 8.815, 14.71], [4.439, 8.173, 12.254], [2.622, 7.251, 20.487], [4.666, 5.368, 16.251], [5.129, 9.097, 16.605], [0.178, 5.808, 18.85], [2.434, 2.019, 11.874], [6.743, 2.282, 16.396], [10.488, 2.535, 12.953], [4.948, 6.469, 11.763], [8.203, 8.907, 16.083], [4.128, 3.71, 16.843]]}, "run_times": ["melt and quench of 2 cells with the learned potential PET-MAD, 64 runs (169 atoms): 2,035 to 5,130 s each on 4 vCPUs (AMD EPYC, Intel Xeon).", "r²SCAN relaxation, 128 runs (169 atoms): 124 to 1,449 s each on 16 vCPUs (AMD EPYC, Intel Xeon).", "HSE06 single point, 4 runs (169 atoms): 440 to 736 s each on 16 vCPUs (AMD EPYC, Intel Xeon)."]}